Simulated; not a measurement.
{"formula": "Y2MnRu3", "space_group": "P6_3/mmc", "property": "electric field gradients and quadrupole couplings", "method": {"name": "r²SCAN", "program": "dft", "known_error": "In our tests on 74 crystals, none a known magnet or with a U, 83 quadrupole couplings lay typically 10% from the measured ones, but small ones can be far off, and in four salts with nearly degenerate d orbitals Fe's Mössbauer splittings were mostly 1.6 to 3 times too large."}, "notes": ["The gradients are for atoms at rest. Vzz is the tensor's principal value of largest size. A coupling is the size of eQVzz/h, for the isotope's tabulated quadrupole moment Q (Stone, IAEA, INDC(NDS)-0833, 2021).", "The gradients are those of the magnetic state, whose order, uneven filling of the orbitals or slight distortion can give a site a gradient or an asymmetry that the structure's symmetry forbids. Where it makes a site's atoms differ, the largest is given. An NQR line leaves out the hyperfine field of that order, which would split it.", "The remaining notes are on the crystal's structure and ground state.", "r²SCAN can give a metal moments that are too large, or that the real one lacks, and can choose the wrong order."], "caution": "Some of these results are doubtful; see the notes after them.", "structure": {"cell": {"a": 5.377, "c": 8.555}, "sites": [["Y", "4f", "1/3", "2/3", 0.0674], ["Mn", "2a", 0, 0, 0], ["Ru", "6h", 0.8287, 0.6574, 0.25]], "relaxed_in": "r²SCAN", "starting_structure": "a calculated one, made by putting other elements into a structure from the Materials Project or the Crystallography Open Database and relaxing it with the learned potential PET-OMat"}, "values": {"sites": {"Y": {"Vzz_1e21_V_per_m2": 0.47, "asymmetry": 0.0}, "Mn": {"Vzz_1e21_V_per_m2": -4.96, "asymmetry": 0.0, "Vzz_axis": "along c", "isotope": "55Mn", "quadrupole_coupling_size_MHz": 39.6, "highest_NQR_line_MHz": 11.9}, "Ru": {"Vzz_1e21_V_per_m2": 2.62, "asymmetry": 0.97, "isotope": "101Ru", "quadrupole_coupling_size_MHz": 29.1, "highest_NQR_line_MHz": 7.75}}}, "ground_state": {"method": "r²SCAN", "program": "dft", "energy_above_hull_meV_per_atom": 0, "magnetic_order": "ferromagnetic"}, "notes_on_the_results": {"notes": ["By Löwdin's projections, Mn's d orbitals hold 5.50 electrons, and dxy + dx²−y² − (dxz + dyz)/2 − dz² is −0.01, with z along the axis of Vzz. These counts move charge from anions to cations, so they compare only between sites with like neighbours, and to about 0.03 electron. A positive imbalance makes Vzz more positive, but uneven p orbitals, which aren't counted, often outweigh it.", "At Y and Ru, a coarser mesh of k-points may change the gradient by up to a quarter, or by 0.04 × 10²¹ V/m² where it is small.", "Where the asymmetry is near 1, Vzz's sign and axis say little."]}, "run_times": {"this_property": ["r²SCAN single point with electric field gradients, 2 runs (12 atoms, spin-polarised): 20 s (1,152 k-points) and 25 s (486 k-points) on 16 vCPUs.", "r²SCAN single point (12 atoms, 486 k-points, spin-polarised): 14 s on 16 vCPUs (AMD EPYC).", "Together these used 16 vCPU-minutes."]}}